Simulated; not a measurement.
{"formula": "Cu2MnSiSe4", "space_group": "Pmn2_1", "property": "refractive index and optical absorption", "method": {"name": "r²SCAN by independent particles, moved to HSE06's gap, without excitons, local fields, phonons or spin–orbit coupling", "program": "dft", "known_error": "We have no test on magnets, and in our tests on 54 other crystals with direct gaps over 1.2 eV, it missed the refractive index measured below the gap by 3% on average."}, "notes": ["In a magnet one shift for all transitions is crude, and those within an ion's own shell, which colour many such crystals, are missing.", "The onsets share the error of HSE06's gap. In our tests on 44 magnetic insulators of 3d metals, HSE06 missed the measured gap, mostly an edge of absorption, by 0.7 eV on average, and was usually too wide.", "The remaining notes are on the crystal's structure and ground state.", "r²SCAN can choose the wrong magnetic order, or give one to a crystal that really has none."], "caution": "Some of these results are doubtful; see the notes after them.", "structure": {"cell": {"a": 7.906, "b": 6.755, "c": 6.498}, "sites": [["Cu", "4b", 0.2521, 0.1765, 0], ["Mn", "2a", 0, 0.6544, 0.0099], ["Si", "2a", 0, 0.3257, 0.5094], ["Se", "2a", 0, 0.3085, 0.1552], ["Se", "2a", 0, 0.6488, 0.6181], ["Se", "4b", 0.2343, 0.161, 0.6314]], "relaxed_in": "r²SCAN", "starting_structure": "a calculated one from the Materials Project"}, "values": {"refractive_index_at_long_wavelengths": 2.67, "electronic_permittivity": 7.14, "refractive_index_at_589_nm": 3.0, "refractive_index_at_589_nm_by_polarisation": {"along a": 2.95, "along b": 3.01, "along c": 3.03}, "birefringence_at_long_wavelengths": 0.085, "birefringence_at_589_nm": 0.079, "abbe_number": null, "onset_of_direct_absorption_at_1_per_μm_eV": 2.22, "onset_above_band_gap_eV": 0.12, "onset_of_direct_absorption_at_10_per_μm_eV": 2.92, "direct_absorption_at_589_nm_per_μm": 0.17, "efficiency_of_an_ideal_solar_cell_0.5_μm_thick_by_direct_absorption_percent": 17.8}, "ground_state": {"method": "r²SCAN", "program": "dft", "energy_above_hull_meV_per_atom": 3, "magnetic_order": "antiferromagnetic"}, "notes_on_the_results": {"notes": ["Every transition is moved up by 0.82 eV, which makes the least direct gap 2.10 eV, as in HSE06. That is also its band gap.", "The transition across r²SCAN's least direct gap is weak: its Kane energy 2|p|²/m is 0.65 eV, as a mean over polarisations (1.9 along a, 0.00 along b and 0.02 along c). The first transition at that point whose mean Kane energy is 1 eV or more lies 0.14 eV higher.", "Some polarisation reaches 1 per μm at 2.12 eV, and at 2.26 eV all of them do, a spread of 0.14 eV. By axis, it is first reached at 2.13 eV along a, 2.26 eV along b and 2.25 eV along c.", "Up to 9 eV, the mean ε₂, smoothed, has peaks of 7.9 at 4.6 eV and 8.2 at 7.4 eV.", "Light of 589 nm lies above the direct gap, so the index there is the real part of a complex one, which we haven't tested and which can change fast with the wavelength. The mean index rises by 0.2960 from 656 to 486 nm, for an Abbe number of 6.8, which doesn't count, since the crystal absorbs at or near those wavelengths.", "Sunlight (AM1.5G) offers 12.4 mA/cm² above the band gap of 2.10 eV, of which a film 500 nm thick on a mirror, with no reflection at its front, absorbs 10.7. With only the radiative loss of a perfect absorber with that gap, a film's efficiency would be 17.8%.", "The remaining notes are on the crystal's structure and ground state.", "Without a U, the gap in r²SCAN of a compound with moments on an open d shell can be several times too narrow."]}, "run_times": {"this_property": ["HSE06 single point with band energies (32 atoms, 12 k-points, bands at 1 k-point, spin-polarised): 2.0 min on 32 vCPUs (AMD EPYC).", "r²SCAN single point with independent-particle optics, 2 runs (32 atoms, 54 k-points, spin-polarised): 3.7 min (1 k-point for the optics, 66 empty bands) and 92 min (150 empty bands) on 16 vCPUs (AMD EPYC).", "Together these used 27 vCPU-hours."]}}